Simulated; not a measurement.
{"film": "organosilicate glass (SiCOH) with two methyl groups to three Si", "gas": "Xe", "method": "Plane-wave PAW DFT in VASP 6.6.1, at Γ, in fixed periodic cells with one neutral molecule or atom of the gas. The learned potential PET-MAD-S 1.6, with D3, proposed the sites and paths, and chose the optimiser's steps. Any structure here was then relaxed on r²SCAN+rVV10's own forces, with a cutoff of 400 eV and VASP's standard PAW datasets for most non-metals. Those settings also gave the vibrations, and leave multiple bonds such as N₂'s about 1% too long. Energies are single points at those structures, with more accurate datasets and a cutoff of 600 eV, in r²SCAN+rVV10, rev-vdW-DF2, PBE0-D3(BJ) and r²SCAN. The last lacks long-range dispersion, and any of them may prefer another site or path than the first's. Spin is assumed to be absent. Energies have no zero-point or thermal term, unless they say so.", "cells": "The film is modelled by 5 periodic cells, with no surface, which were chosen from 12 for a low energy and a wide gap. Each was built from chosen groups, with no dangling bond, by Wooten, Winer and Weaire's bond switching on our own rough springs, at a chosen 1.45 g/cm³, so its chemistry is assumed, and a deposited film has more defects. The learned potential PET-MAD-S 1.6 then relaxed each, with or without a brief anneal, and kept whichever of 50 or more local disturbances lowered it, and r²SCAN+rVV10 relaxed it to zero stress. This case tried 5 of them, with their atoms relaxed again in VASP.", "check_against_measurements": "This case has no verdict of its own. r²SCAN+rVV10's medians, with zero-point energy, were compared with measurements by marks that were set beforehand. For He, Ne, H₂, O₂, Ar and N₂ in plain, melt-quenched amorphous SiO₂ they're 0.07 eV from silica glass's heats of solution on average, and five bind too strongly. That passes the mark of 0.1 eV, but is 64% of their mean size, so it shows little more than that they're small. SiO₂ of ordinary density that was built by bond switching does the same.", "known_errors": "These are in r²SCAN+rVV10, with percentages of the values' mean size. A case's cells scatter by 0.12 eV (33%) on average, as a standard deviation, so a median of five is itself rough. In cells of 22 films, nearly all of light elements, eight k-points, relaxing at the final settings, or single points in a second code (our DFT code) each moved the value by at most 0.006 eV (under 2%) on average, as did eight copies of the cell with one molecule, in the learned potential. A harder search from another seed found a site more than 0.05 eV lower in 1 of 30 cells, by 0.38 eV (57% of that one).", "film_alone": {"atoms_in_a_cell": {"Si": 27, "C": 18, "O": 45, "H": 54}, "density_g_per_cm3": 1.61, "median_gap_at_Γ_eV": {"r²SCAN+rVV10": 6.12, "rev-vdW-DF2": 5.34, "PBE0-D3(BJ)": 7.88, "r²SCAN": 6.26}}, "definitions": "A cell's energy of solution is that of moving one molecule or atom from the vacuum to the lowest site found in that cell, and is negative where it binds. The gas has to stay whole, with no new covalent bond, though it may bind to a metal's ion, and H₂O, NH₃, HF and H₂ to any cation. The potential relaxed it from dozens of starts in each cell, and r²SCAN+rVV10 from the lowest few of those. A real film also has rare sites that cells so small lack, which could hold the first of a gas more tightly. The gas's vibrations are harmonic, with the film held. One whose force constant is negative or under 0.05 eV/Å² is listed as soft, and is raised to that wherever it's used. The film's strain energy is that of its atoms as they stand, with the gas taken away, minus the relaxed film's. Two of the film's atoms count as bonded up to 0.33 Å beyond their covalent radii's sum, but not a metal to a metal, Si or Ge, nor two cations that only share an edge. A bond is listed as broken or made only if their distance also changes by more than 0.5 Å.", "cells_with_a_value": 5, "median_energy_of_solution_eV": {"r²SCAN+rVV10": -0.22, "rev-vdW-DF2": -0.18, "PBE0-D3(BJ)": -0.25, "r²SCAN": 0.1}, "methods_with_dispersion_agree": {"on_the_sign": true, "spread_eV": 0.07, "as_a_percent_of_r²SCAN+rVV10's": 32}, "r²SCAN+rVV10's_median_with_the_gas's_zero-point_energy_eV": -0.21, "by_cell": {"cell 1": {"energy_above_the_free_gas_eV": {"r²SCAN+rVV10": -0.07, "rev-vdW-DF2": 0.01, "PBE0-D3(BJ)": -0.08, "r²SCAN": 0.25}, "r²SCAN+rVV10": {"zero-point_energy_above_the_free_gas's_eV": 0.01, "gas's_wavenumbers_per_cm": [40, 50, 70], "nearest_contacts_Å": "Xe···H 2.97, Xe···H 3.02, Xe···H 3.04, Xe···H 3.11, Xe···H 3.14, Xe···H 3.16", "gas's_Bader_charge": 0.03, "from_its_centre_to_the_untouched_film's_nearest_atom_Å": 2.63, "film's_largest_move_Å": "H 0.57", "film's_strain_energy_eV": 0.1, "film's_bonds_changed": "none", "film's_atoms_within_4_Å_of_that_centre": "H -2.74 -0.30 -1.10; H 2.31 -1.63 1.07; H 1.57 -1.68 -1.98; H 1.09 1.10 2.70; H -2.44 -1.92 -0.45; H -2.41 0.27 2.02; O 0.64 3.32 0.32; H 1.12 -2.49 2.07; H -0.44 2.69 -2.10; C -3.20 -1.15 -0.59; O 3.39 0.50 -0.47; H -3.55 -0.80 0.39; C 2.18 -2.42 1.80; H -2.15 2.57 -1.69; C 2.64 -1.58 -2.22; C 1.16 2.16 2.95; O -1.83 3.19 1.14; O 2.33 1.22 -2.81; Si 3.28 0.13 -2.05; C -1.29 3.25 -1.70; H 0.49 -0.64 -3.85; Si -0.86 3.84 0.00; Si 1.70 3.22 1.54"}}, "cell 2": {"energy_above_the_free_gas_eV": {"r²SCAN+rVV10": -0.22, "rev-vdW-DF2": -0.18, "PBE0-D3(BJ)": -0.25, "r²SCAN": 0.1}, "r²SCAN+rVV10": {"zero-point_energy_above_the_free_gas's_eV": 0.01, "gas's_wavenumbers_per_cm": [30, 50, 70], "nearest_contacts_Å": "Xe···H 3.29, Xe···H 3.36, Xe···O 3.37, Xe···O 3.38, Xe···O 3.39, Xe···H 3.40", "gas's_Bader_charge": 0.04, "from_its_centre_to_the_untouched_film's_nearest_atom_Å": 2.93, "film's_largest_move_Å": "H 0.72", "film's_strain_energy_eV": 0.06, "film's_bonds_changed": "none", "film's_atoms_within_4_Å_of_that_centre": "H -2.28 -1.74 -1.62; H -0.76 -2.45 -2.17; O 0.05 0.19 3.36; O -2.71 1.96 0.47; O -0.52 0.32 -3.33; H 0.98 3.05 1.14; O 3.15 -1.16 0.97; O 1.31 -1.98 2.68; O 1.78 1.47 -2.75; O 1.66 -3.27 0.42; C -1.75 -2.11 -2.50; O -1.21 2.34 2.64; H 1.68 -1.64 -2.91; Si 2.40 -2.44 1.60; O 3.57 0.18 -1.28; Si 0.36 1.67 -3.49"}}, "cell 3": {"energy_above_the_free_gas_eV": {"r²SCAN+rVV10": -0.26, "rev-vdW-DF2": -0.2, "PBE0-D3(BJ)": -0.3, "r²SCAN": 0.01}, "r²SCAN+rVV10": {"zero-point_energy_above_the_free_gas's_eV": 0.01, "gas's_wavenumbers_per_cm": [30, 40, 50], "nearest_contacts_Å": "Xe···H 3.07, Xe···H 3.12, Xe···H 3.32, Xe···H 3.35, Xe···H 3.41, Xe···H 3.43", "gas's_Bader_charge": 0.03, "from_its_centre_to_the_untouched_film's_nearest_atom_Å": 2.93, "film's_largest_move_Å": "H 1.83", "film's_strain_energy_eV": 0.04, "film's_bonds_changed": "none", "film's_atoms_within_4_Å_of_that_centre": "H 2.01 -2.30 0.30; H -3.08 -0.46 0.09; H 0.59 2.79 1.70; H 2.10 2.48 0.82; H 0.34 -1.90 2.82; H 0.78 -2.61 -2.08; H -1.10 -3.24 -0.29; H 3.29 0.53 -0.96; O 0.11 3.24 -1.35; H -2.88 -1.02 1.76; H 1.85 -1.45 -2.89; O -0.96 -0.52 -3.56; H -0.59 1.73 3.25; C 1.42 3.27 1.17; C -3.57 -0.54 1.06; H 2.95 0.88 2.22; H 0.50 -3.83 0.22; H 1.31 -0.64 3.60; C 3.08 -2.47 0.20; H 3.45 -1.88 -0.65; C 1.17 -2.30 -3.05"}}, "cell 4": {"energy_above_the_free_gas_eV": {"r²SCAN+rVV10": -0.29, "rev-vdW-DF2": -0.28, "PBE0-D3(BJ)": -0.33, "r²SCAN": -0.06}, "r²SCAN+rVV10": {"zero-point_energy_above_the_free_gas's_eV": 0.01, "gas's_wavenumbers_per_cm": [20, 30, 30], "nearest_contacts_Å": "Xe···H 3.30, Xe···H 3.30, Xe···H 3.36, Xe···H 3.43, Xe···H 3.46, Xe···H 3.55", "gas's_Bader_charge": 0.02, "from_its_centre_to_the_untouched_film's_nearest_atom_Å": 3.21, "film's_largest_move_Å": "H 0.12", "film's_strain_energy_eV": 0.01, "film's_bonds_changed": "none", "film's_atoms_within_4_Å_of_that_centre": "H -0.83 -3.01 1.06; H 3.22 0.37 0.62; H -3.07 1.11 -0.79; H 0.21 -0.71 -3.35; H 0.23 1.44 3.14; H -3.23 -0.26 1.45; H 2.93 0.47 -1.96; H -1.54 -0.47 -3.21; H 2.11 -2.23 -2.08; H 2.91 1.97 1.31; O 0.79 -1.62 3.31; H -1.27 0.61 3.60; C -0.68 -0.35 -3.88"}}, "cell 5": {"energy_above_the_free_gas_eV": {"r²SCAN+rVV10": -0.21, "rev-vdW-DF2": -0.17, "PBE0-D3(BJ)": -0.22, "r²SCAN": 0.12}, "r²SCAN+rVV10": {"zero-point_energy_above_the_free_gas's_eV": 0.01, "gas's_wavenumbers_per_cm": [40, 60, 70], "nearest_contacts_Å": "Xe···H 2.98, Xe···H 3.05, Xe···H 3.08, Xe···H 3.26, Xe···H 3.33, Xe···H 3.34", "gas's_Bader_charge": 0.04, "from_its_centre_to_the_untouched_film's_nearest_atom_Å": 2.69, "film's_largest_move_Å": "H 0.38", "film's_strain_energy_eV": 0.06, "film's_bonds_changed": "none", "film's_atoms_within_4_Å_of_that_centre": "H -2.28 1.69 -0.91; H 1.48 -2.45 -1.04; H -1.45 -1.59 -2.21; H 1.33 2.83 0.90; H -0.07 1.90 -2.74; H -0.39 3.22 0.78; H 0.12 3.09 -1.44; O -1.68 -1.88 2.31; O 2.80 1.60 -1.25; O -3.13 0.11 1.49; O 2.69 -1.42 1.76; O 0.64 -3.01 1.89; H 1.22 -0.95 -3.34; C 0.47 2.80 -2.43; C 0.56 3.54 1.22; Si 2.14 -2.86 1.31; C 2.15 -3.13 -0.51; O 3.46 1.07 1.25; H 2.78 -0.94 -2.48; H -3.03 -0.78 -2.24; O 1.91 0.64 3.28; C -3.16 2.18 -0.48; C -2.39 -1.50 -2.76; Si 3.16 -0.01 2.44"}}}, "run_times": ["r²SCAN+rVV10 relaxation and vibrations of the free gas, in VASP (1 atoms): 48 s on 16 vCPUs (AMD EPYC).", "single points in r²SCAN+rVV10, then rev-vdW-DF2, then r²SCAN, then PBE0-D3(BJ), in VASP, 16 runs (1 to 145 atoms): 169 to 2,418 s each on 16 vCPUs (AMD EPYC, Intel Xeon).", "r²SCAN+rVV10 relaxation of the film alone, in VASP, 13 runs (144 atoms): 234 to 1,315 s each on 16 vCPUs (AMD EPYC, Intel Xeon).", "the search for sites and paths with the learned potential PET-MAD-S 1.6, 5 runs (145 atoms): 3,120 to 4,874 s each on 16 vCPUs (AMD EPYC, Intel Xeon).", "r²SCAN+rVV10 relaxation of the gas at a site, in VASP, 18 runs (145 atoms): 198 to 559 s each on 16 vCPUs (AMD EPYC, Intel Xeon).", "r²SCAN+rVV10 search for the saddle at a top, in VASP, 36 runs (145 atoms): 527 to 3,095 s each on 16 vCPUs (AMD EPYC, Intel Xeon).", "r²SCAN+rVV10 relaxations from both sides of the highest top, in VASP, 6 runs (145 atoms): 1,238 to 2,167 s each on 16 vCPUs (AMD EPYC, Intel Xeon).", "single points in r²SCAN+rVV10, in VASP, 10 runs (144 atoms): 307 to 578 s each on 16 vCPUs (AMD EPYC, Intel Xeon).", "r²SCAN+rVV10 vibrations of the gas in the held film, in VASP, 10 runs (145 atoms): 346 to 709 s each on 16 vCPUs (AMD EPYC, Intel Xeon)."]}